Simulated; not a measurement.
{"formula": "AcIO5", "space_group": "C2/c", "property": "Bader charges", "method": {"name": "r²SCAN, with Bader's analysis of the density", "program": "our DFT code", "known_error": "In our tests on over 100 crystals, our DFT code's and VASP's mean charges of an element differed by 0.01 e in the median, and by about 0.3 e at most, in perchlorates, where our DFT code's match a calculation with all the electrons."}, "notes": ["Sites are numbered by element in the order of the structure's list, and are given only where an element's atoms differ by 0.05 e or more.", "A Bader charge is not an oxidation state: in a salt it's usually smaller, and in an alloy it also counts how the atoms share the space.", "Our own script averages the atoms' charges, and gives any maximum of the density on a bond between two like atoms of a non-metal or metalloid to those atoms.", "The values leave out spin–orbit coupling.", "The remaining notes are on the crystal's structure and ground state.", "The gap in r²SCAN is typically 20 to 30% too narrow, by our tests."], "values": {"mean_charges_e": {"Ac": 2.41, "I": 3.64, "O": -1.21}, "charges_of_unlike_sites_e": {"O1": -1.2, "O2": -1.25, "O3": -1.18}, "mean_basin_volumes_Å3": {"Ac": 21.8, "I": 8.8, "O": 16.6}}, "structure": {"cell": {"a": 9.34, "b": 6.847, "c": 7.834, "beta": 114.96}, "sites": [["Ac", "4e", 0, 0.4607, 0.25], ["I", "4a", 0, 0, 0], ["O", "4e", 0, 0.0704, 0.25], ["O", "8f", 0.0087, 0.2701, 0.9713], ["O", "8f", 0.214, 0.012, 0.6094]], "relaxed_in": "r²SCAN", "starting_structure": "a calculated one from the Alexandria database"}, "ground_state": {"method": "r²SCAN", "program": "our DFT code", "energy_above_hull_meV_per_atom": 48, "magnetic_order": "none"}, "run_times": {"this_property": ["Our DFT code, r²SCAN single point with Bader charges (14 atoms, 192 k-points): 14 s on 16 vCPUs (AMD EPYC)."]}}